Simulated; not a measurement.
{"fragment": "H2", "formula": "H2", "covered_by": "O*, 24 in the cell, or 22.3 a nm²", "face": "RuAl(100)", "about": "Part of a network of reactions for the thermal atomic layer deposition of RuAl on itself. The slab was cut from the crystal at rev-vdW-DF2's lattice (a = 2.993 Å), and is 8.8 Å thick, with its lowest 57% of atoms held and Al outermost. In rev-vdW-DF2 it had the lowest surface energy of 8 endings of 5 low-index faces that aren't polar, each in its smallest cell, at chemical potentials midway between those of the film's equilibria with its two neighbouring solids. In rev-vdW-DF2's tests of this slab with Cl, CO and an adatom, a finer k-mesh than the energies' moved an energy of adsorption by up to 0.02 eV (0.9%), a wider cell (where the site was the same) by 0.02 eV (0.9%), and more held layers by 0.02 eV (1.2%), where the percentages are of those energies' mean size.", "method": "Plane-wave PAW DFT in our DFT code. rev-vdW-DF2 made the structures and vibrations, from starts that learned potentials proposed, and r²SCAN+rVV10, optB88-vdW and RPBE are single points on those structures. optB88-vdW is close kin to rev-vdW-DF2, so their agreement shows little. RPBE has no dispersion, so it binds large fragments too weakly, to the slab and to each other. A star marks what is adsorbed. Energies are electronic, with no zero-point energy unless they say so. PET-MAD ran with D3 dispersion. The slab is Al48Ru36, with its lowest 48 atoms held, in a cell of 1.07 nm² by 27.5 Å, with a dipole correction. Its k-mesh is 2×2 shifted for structures and 3×3 for energies, which are extrapolated from a Gaussian smearing of 0.2 eV. Each energy had a search for lower electronic states. rev-vdW-DF2's also tested for a magnet, and the other methods have spin only where it found one. In a bond or a structure the slab's atoms are marked (s) and the layer's (l), and z is from the slab's highest atom under the layer alone. Atoms count as bonded within 1.22 times the sum of their covalent radii plus 0.1 Å, and hollows of different stacking aren't told apart. Wavenumbers are with the slab held still, so by the reduced mass the stretch of a bond to one of its atoms is too low, by up to about half where that atom is much the lighter. The layer is held still too, so the stretch of a heavy atom's bond to one of its light atoms can be several times too low. The layer's copies are spectators, and whatever the equation names is added to them. Every structure has that same count, which stay whole on the slab but are arranged anew, and its energy is taken against the layer alone, as its own search arranged it, which needn't be the lowest way. What is added can squeeze the spectators into the rest of a small cell, which can cost more than on a wide face at this coverage. Only a metal atom that is added, bare or in a complex, may bond to spectators, and not if one of its ligands is their like. Any other bond to one counts as another species, and so as another step. Whether such a layer would form, or last at a process's temperature, isn't tested here.", "the_layer_alone_in_rev-vdW-DF2": {"copies_by_their_bonds": {"O to 2 Al and 2 Ru": 12, "O to 2 Al": 12}, "copies_under_a_slab_atom": 12, "it_rebuilds_the_face": "It moves atoms of the slab by up to about 1.3 Å."}, "known_errors": ["Against 9 binding energies of H, O and small molecules on Ru, Rh and Ir, derived from measurements, the mean absolute error was 0.33 eV (29% of the mean size) in rev-vdW-DF2, 0.49 (43%) in r²SCAN+rVV10, 0.33 (29%) in optB88-vdW and 0.29 (25%) in RPBE. In rev-vdW-DF2, all of them were too strong. RPBE's error is mostly that of NH₃ and two alkanes, which it binds too weakly or not at all. In rev-vdW-DF2, 7 differences between them of over 0.2 eV (0.61 on average) were 25% off, and 100% had the right sign. So rev-vdW-DF2 missed our pass mark (0.2 eV and 25%, with differences under 50% off and 85% right in sign). Trends between faces are barely tested. No measured case had a halogen, a precursor or a large ligand, or was on Mo or a compound.", "That check is of clean faces. Among spectators only two values were checked, water's binding among O on Ru and CO's barrier to burning among O on Rh (with 0.44 of a layer, against the measured 0.5), and the mean absolute error was 0.18 eV (20% of the mean size) in rev-vdW-DF2, 0.33 (37%) in r²SCAN+rVV10, 0.18 (21%) in optB88-vdW and 0.27 (30%) in RPBE. These are too few for a pass.", "A lower arrangement may exist. A fragment that is no step's reactant has seldom had such a start.", "Of 161 random states and tops on covered faces, a search twice as long from another seed found one lower by over 0.1 eV for 29 (18%), by 1.12 eV at most, and only a higher one for 25. It found one for 1 of the 2 that had none.", "In 14 random cases with no spin in the narrower cells, VASP's r²SCAN+rVV10 gave the saddles' heights over their two ends within 0.008 eV of this program's on average (1.0% of their mean size), and 0.04 eV at worst."], "search": "The learned potential PET-MAD relaxed 112 starts, and then 64 changes to the lowest. The starts brought the free molecule down onto the layer or into a hole in it, or took its poses from the clean face, so a lower form may lie behind a barrier. Some were set aside, as two spectators came within bonding distance (35 starts); it left the surface (11 starts); one of the slab's atoms left its site (7 starts); it bonded to a spectator (1 start). Another learned potential relaxed the lowest again. DFT relaxed 5 of the proposed structures.", "reaction": "H2(g) → H2*", "its_energy_eV": {"covered": {"rev-vdW-DF2": -0.06, "r²SCAN+rVV10": -0.06, "optB88-vdW": -0.08, "RPBE": 0.02, "range": "0.10 eV, of values near zero (0.02 eV without RPBE)", "signs": "too near zero to tell"}, "clean": {"rev-vdW-DF2": -0.05, "r²SCAN+rVV10": -0.04, "optB88-vdW": -0.06, "RPBE": 0.01}}, "rise_from_the_clean_face_eV": {"rev-vdW-DF2": -0.01, "r²SCAN+rVV10": -0.01, "optB88-vdW": -0.02, "RPBE": 0.01, "range": "0.03 eV, of values near zero (0.01 eV without RPBE)", "signs": "too near zero to tell"}, "in_rev-vdW-DF2": {"bonded": "it lies clear of the slab", "bonded_on_the_clean_face": "no bond to the slab", "bonds_to_the_slab_Å": "none, and the nearest contact is 3.60 Å", "own_bonds_Å": {"H1–H2": 0.75}, "bader_charge_e": 0.0, "bader_charges_e": {"H1": 0.0, "H2": 0.0}, "work_function_eV": {"the_layer_alone": 7.89, "with_it": 7.88}, "wavenumbers_cm-1": "77 85 98 151 243 4283", "to_the_nearest_spectators_Å": ["H1–O(l) 3.12", "H1–O(l) 3.12", "H2–O(l) 3.14"], "structure_Å": "H1 0.00 0.00 3.26; H2 -0.42 -0.62 3.27; O(l) 1.86 0.09 0.75; O(l) -0.63 1.75 0.75; O(l) -2.29 -0.74 0.75"}, "notes_on_the_results": {"doubts": ["H2*, with the layer, moves an atom of the slab by about 1.31 Å, so it doesn't simply lie on the face as that was cut."]}, "run_times": ["a search for a fragment's layers with the learned potential PET-MAD (109 atoms): 3,048 s on 16 vCPUs (AMD EPYC).", "anneals by molecular dynamics, and relaxations with a learned potential, and not DFT (108 atoms): 120 s on one shared H100.", "relaxations with a learned potential, and not DFT, 2 runs (108 to 110 atoms): 1 s each on one shared H100.", "rev-vdW-DF2 relaxation of a slab in our DFT code, 6 runs (108 to 110 atoms): 32 to 249 s each on 16 vCPUs (AMD EPYC, Intel Xeon).", "rev-vdW-DF2 single point on a slab in our DFT code, with a search for lower electronic states, 4 runs (108 to 110 atoms): 62 to 682 s each on 16 vCPUs (AMD EPYC, Intel Xeon).", "a search for a fragment's poses with the learned potential PET-MAD (86 atoms): 145 s on 16 vCPUs (AMD EPYC).", "a search for a fragment's poses among spectators with the learned potential PET-MAD (110 atoms): 957 s on 16 vCPUs (Intel Xeon).", "r²SCAN+rVV10 single point on a slab in our DFT code, with a search for lower electronic states, 2 runs (108 to 110 atoms): 161 to 274 s each on 16 vCPUs (AMD EPYC).", "optB88-vdW single point on a slab in our DFT code, with a search for lower electronic states, 2 runs (108 to 110 atoms): 71 to 114 s each on 16 vCPUs (Intel Xeon).", "RPBE single point on a slab in our DFT code, with a search for lower electronic states, 2 runs (108 to 110 atoms): 59 to 80 s each on 16 vCPUs (AMD EPYC, Intel Xeon).", "rev-vdW-DF2 force constants of an adsorbate by finite differences in our DFT code (110 atoms): 287 s on 16 vCPUs (Intel Xeon)."]}